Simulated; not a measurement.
{"formula": "HfPt7", "space_group": "I4/mmm", "property": "optical response and colour of a metal", "method": {"name": "r²SCAN", "program": "dft", "known_error": "In our tests on 21 metals, its reflectance near 633 nm missed the measured one by 4 percentage points in the median, but by 19 to 28 in copper, TiN and AuAl₂, and in an earlier test by 38 in VN."}, "notes": ["The spectrum is that of independent particles, without local fields or spin–orbit coupling. The free electrons' damping isn't calculated, but taken as 0.1 eV. The transitions between bands are smeared by 0.1 eV, and their lifetimes, which would smooth peaks and dips, are left out.", "A reflectance is a flat surface's at normal incidence, and the colour is that of its mirror reflection in daylight. They and ε are means over polarisations. The film is free-standing and has that mean ε, and the sunlight is AM1.5G. The sphere is far smaller than the wavelength, and a value for a range is a mean over photon energy. The dip is the lowest clear local minimum from 390 to 750 nm, and its place is only rough.", "The lowest plasmon is taken as the first energy at which ε₁ rises through zero with an ε₂ under 2, or under 5 if that zero is sharp."], "values": {"unscreened_plasma_energy_of_free_electrons_eV": 4.17, "least_unscreened_plasma_energy_over_polarisations_eV": 2.87, "polarisation_of_plasmon_and_onset": "across c", "lowest_plasmon_eV": null, "interband_onset_eV": null, "reflectance_percent": {"450 nm": 54, "550 nm": 68, "633 nm": 66, "650 nm": 65}, "permittivity_at_633_nm": {"ε1": -7.7, "ε2": 30}, "dip_in_reflectance": {"wavelength_nm": 660, "reflectance_percent": 65}, "interband_ε2": {"0.5 eV": 90, "0.75 eV": 85, "1 eV": 56, "1.25 eV": 46, "1.5 eV": 41, "2 eV": 30, "3 eV": 15, "5 eV": 9.3}, "plasmonic_quality_−ε1/ε2_at_633_nm": 0.26, "colour_CIELAB": {"L*": 85, "a*": -3, "b*": 10, "C*": 11}, "sunlight_absorbed_by_an_opaque_piece_percent": 33, "daylight_through_a_10_nm_film_percent": 17, "width_of_hyperbolic_range_eV": 0.0, "absorption_of_a_small_sphere_in_water_um2_per_um3": {"400 to 700 nm": 14, "700 to 1350 nm": 3.2}, "mean_interband_ε2_from_800_to_2500_nm": 63}, "structure": {"cell": {"a": 3.97, "c": 15.968}, "sites": [["Hf", "2a", 0, 0, 0], ["Pt", "2b", 0, 0, 0.5], ["Pt", "4e", 0, 0, 0.2547], ["Pt", "8g", 0, 0.5, 0.1232]], "relaxed_in": "r²SCAN", "starting_structure": "a calculated one from the Alexandria database"}, "ground_state": {"method": "r²SCAN", "program": "dft", "energy_above_hull_meV_per_atom": 27, "magnetic_order": "none"}, "notes_on_the_results": {"notes": ["The free electrons' plasma energy is 4.17 eV (4.7 across c and 2.9 along c). The plasmon is given for light polarised across c, where the crystal conducts best. That polarisation's ε₁ first rises through zero at 8.08 eV, but with an ε₂ of 3.8 that is too damped to count as a plasmon. With such a loss a zero counts only if its width is under a fifth of its energy, and this one's width is 2.29 eV. That polarisation has no plasmon up to 24 eV.", "For light polarised across c, the ε₂ of the transitions between bands is already over 1 at 0.3 eV, the lowest energy that is looked at, so no onset is given.", "At 633 nm, by axis, ε is −12 + 28i across c and 1.0 + 34i along c. Depending on the polarisation, it reflects 68% across c and 61% along c, a contrast of 6 points by the unrounded values.", "The absorption of a small sphere of it in water has no strong, clear peak between 0.5 and 5 eV, but rises to 57 μm² per μm³ by 5 eV. The sphere's plasmon needs ε₁ near −3.5 and a small ε₂.", "From 0.94 eV to 1.40 eV, ε₁ is negative for one polarisation and positive for another, and that is the widest of several such stretches. But to count as hyperbolic it has to be larger in size than ε₂ in both, and no such range is 0.05 eV wide. Within that stretch it comes nearest at 1.20 eV, where ε is −20 + 45i across c and 11 + 53i along c."]}, "run_times": {"this_property": ["r²SCAN single point with independent-particle optics (8 atoms, 512 k-points, 156 bands, k·p interpolation between the k-points): 3.1 min on 4 vCPUs (AMD EPYC)."]}}